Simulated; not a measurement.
{"material": "Fm-3m VN(100) on Fm-3m Ag(100)", "family": "joints between two conductors", "design": {"substrate": "Ag", "film": "VN", "fit": 1}, "method": "One abrupt interface between two stoichiometric slabs in vacuum, at 0 K, with the film strained to the substrate. Indices are on the axes of each space group's standard setting. Each crystal was relaxed beforehand in r²SCAN+rVV10 in VASP. The learned potential PET-MAD ranked its faces and endings, and with D3 chose the arrangement, and but for magnetic metals and some other magnets set the film's thinning and inner displacements and each slab's far face, which DFT holds as they are. r²SCAN+rVV10 in our DFT code (PAW, 480 eV, dipole correction) relaxed up to 6 Å on each side of the interface, and the same atoms of each slab alone, for up to three pairs of endings. The values are those of the pair with the highest work of separation less the cost of its two cuts, which is the potential's less what the bare slabs gain in DFT.", "check_against_measurements": {"summary": "The works were compared with published values for 30 pairs. The 6 pairs of solid elements, whose values rest on estimated surface energies, were 0.27 J/m² off (root mean square), but the 24 of a metal on a carbide, nitride or boride, mostly measured as liquid drops and then raised by 28% (the median by which the solid metals' calculated surface energies exceed their liquids' measured surface tensions), were 1.3 J/m² too high on average, and their differences hardly beat predicting none (1.15 against 1.26 J/m²). The work functions of 41 faces, nearly all of elements, were 0.31 eV off, and 0.11 eV too low on average. Works between other compounds, and the distance, are unchecked. About a fifth of the library was added after this comparison: most of its magnets, ordered alloys and semimetals, every crystal of over 24 atoms, and those with Pr, Nd or a noble gas.", "properties": {"work of separation": {"bar": "missed, with an error in a change of 1.18 J/m², against a bar of 0.45 and 1.44 for predicting no change", "least_change_taken_as_resolved": "1.45 J/m²"}, "contact potential": {"bar": "missed, with an error in a change of 0.41 eV, against a bar of 0.30 and 0.82 for predicting no change", "least_change_taken_as_resolved": "0.45 eV"}}}, "warnings": ["VN is taken to have no magnetic order, and so has no spin here, whether or not r²SCAN would give it a moment.", "Nothing tests how far the two crystals would react in time, or whether this interface could be grown. Other faces, endings or oxygen contents can give very different values."], "substrate": {"formula": "Ag", "space_group": "Fm-3m", "lattice_lengths_A": [4.083, 4.083, 4.083], "face": "(100)", "cells_in_the_ending": 1, "outer_planes_before_relaxing": "Ag, Ag at 2.0 Å", "bare_work_function_eV": 4.32}, "film": {"formula": "VN", "space_group": "Fm-3m", "lattice_lengths_A": [4.099, 4.099, 4.099], "face": "(100)", "cells_in_the_ending": 1, "outer_planes_before_relaxing": "VN, VN at 2.0 Å", "on_the_relaxed_bare_face": "each element's outermost atom lies at a depth of 0.0 Å for N and 0.3 Å for V", "note": "The lattice lengths are the unstrained crystal's, and the bare levels the strained film's.", "bare_work_function_eV": 3.79}, "fit": "1 cell of VN(100) on 1 of Ag(100), with [01-1] along [011], in 8.3 Å² and 18 atoms; the film is strained by −0.4% and −0.4% in the plane and +0.5% along its normal", "values": {"work_of_separation_J_per_m2": 1.5, "shortest_distance_across_A": 2.38, "contact_potential_eV": -0.53}, "standard_errors": {}, "definitions": {"work_of_separation_J_per_m2": "The energy to part the interface into two relaxed slabs, with the film still strained.", "shortest_distance_across_A": "The shortest distance between an atom of the substrate and one of the film.", "contact_potential_eV": "The film's work function less the substrate's, on the bare faces that join."}, "search": ["the learned potential PET-MAD, with D3's dispersion, relaxed 32 placings, and has a work of separation of 1.79 J/m² for this one", "VN ends, before relaxing and in one cell of its face, in VN, VN at 2.0 Å"], "other_endings": [], "bonding": "shortest distance across 2.38 Å (N–Ag, the film's atom first); contacts within 1.17 times their covalent radii and 0.7 Å of both atoms' shortest: N–Ag 12.0 per nm² at 2.38 Å", "structure": {"cell_A": [[2.887, 0.0, 0.0], [0.0, 2.887, 0.0], [0.0, 0.0, 36.0]], "symbols": "Ag Ag Ag Ag Ag Ag V N V N V N V N V N V N", "substrate_atoms": 6, "positions_from_the_learned_potential_A": [[1.44, 1.45, 6.54], [2.89, 2.89, 8.54], [1.44, 1.45, 10.59], [0.0, 2.89, 12.62], [1.46, 1.44, 14.66], [0.02, 2.89, 16.66], [0.04, 2.59, 29.21], [1.48, 1.15, 29.46], [1.48, 1.14, 27.41], [0.04, 2.58, 27.29], [0.04, 2.59, 25.26], [1.48, 1.14, 25.26], [1.47, 1.44, 23.33], [0.03, 2.83, 23.19], [0.03, 2.79, 21.04], [1.47, 1.36, 21.21], [1.47, 1.43, 19.22], [0.03, 2.86, 19.03]], "relaxed_positions_A": [[1.44, 1.45, 6.54], [2.89, 2.89, 8.54], [1.44, 1.45, 10.59], [0.0, 2.89, 12.65], [1.45, 1.44, 14.7], [0.0, 2.88, 16.71], [0.02, 2.86, 29.34], [1.46, 1.42, 29.6], [1.46, 1.41, 27.54], [0.02, 2.86, 27.42], [0.02, 2.86, 25.39], [1.46, 1.42, 25.39], [1.46, 1.41, 23.41], [0.02, 2.86, 23.3], [0.02, 2.86, 21.16], [1.46, 1.42, 21.26], [1.46, 1.42, 19.31], [0.01, 2.86, 19.1]], "largest_force_eV_per_A": 0.055}, "run_times": ["structure search with the learned potential PET-MAD and D3 (18 atoms): 61 s on 16 vCPUs (Intel Xeon).", "r²SCAN+rVV10 relaxation of a slab in our DFT code, 3 runs (6 to 18 atoms): 17 to 106 s each on 16 vCPUs (AMD EPYC).", "r²SCAN+rVV10 single point of a slab in our DFT code, 3 runs (6 to 18 atoms): 5 to 21 s each on 16 vCPUs (AMD EPYC)."]}